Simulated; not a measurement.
{"formula": "La2EuRhPt2Pb3", "space_group": "Amm2", "property": "plasma frequency and Fermi velocity", "method": {"name": "r²SCAN", "program": "The DFT code and BoltzTraP2 26.3.1", "known_error": "In our tests on 28 metals, its plasma frequencies missed the measured ones by 13% in the median and were mostly too high, most of all in the magnets Fe and FeSn, at 1.7 and 2.6 times the measured."}, "notes": ["BoltzTraP2 interpolated the bands from 2616 irreducible k-points. The sums over the Fermi surface are at 300 K, without spin–orbit coupling. The plasma frequency is Drude's, unscreened. All electrons are taken to have one mean free path λ, which isn't calculated. Correlations that make electrons heavier are left out.", "These are the figures of the magnetic order that is given, and can change much with that order.", "The remaining notes are on the crystal's structure and ground state.", "r²SCAN puts Eu's filled 4f levels too high, which narrows the gap of a compound of divalent Eu or closes it, and its volume can be 5% too small.", "r²SCAN can choose the wrong magnetic order in a metal."], "caution": "The crystal's structure or ground state is in some doubt; see the notes after the results.", "values": {"plasma_frequency_eV": 2.48, "rms_fermi_velocity_1e5_m_per_s": 2.99, "resistivity_times_mean_free_path_1e-16_ohm_m2": 26.1, "lowest_plasma_frequency_eV": 1.9, "highest_plasma_frequency_eV": 3.34, "resistivity_times_mean_free_path_along_best_axis_1e-16_ohm_m2": 14.8, "resistivity_times_mean_free_path_along_worst_axis_1e-16_ohm_m2": 43.8}, "structure": {"cell": {"a": 4.061, "b": 13.72, "c": 7.898}, "sites": [["La", "4d", 0, 0.2064, 0], ["Eu", "2a", 0, 0, 0.3828], ["Rh", "2a", 0, 0, 0.8011], ["Pt", "4e", 0.5, 0.1715, 0.2899], ["Pb", "2b", 0.5, 0, 0.0517], ["Pb", "4e", 0.5, 0.1227, 0.6651]], "relaxed_in": "r²SCAN", "starting_structure": "a calculated one from the Open Quantum Materials Database"}, "ground_state": {"method": "r²SCAN", "program": "dft", "energy_above_hull_meV_per_atom": 0, "magnetic_order": "antiferromagnetic", "kind_of_order_is_decided_in_this_method": false}, "notes_on_the_results": {"notes": ["The plasma frequency is 3.34 eV along a, 1.94 along c and 1.90 along b, with a root mean square of 2.48. On their own k-mesh, these sums have 0.64 states per eV and atom at the Fermi level.", "The resistivity times λ is 14.8 × 10⁻¹⁶ Ω m² along a, 40.8 along c and 43.8 along b, with a harmonic mean of 26.1.", "The remaining notes are on the crystal's structure and ground state.", "The magnetic order is undecided, since the lowest states are too close to rank with confidence."]}, "run_times": {"this_property": ["r²SCAN single point with band energies, 17 runs (18 atoms, 240 k-points, spin-polarised): from 3.0 min (bands at 55 k-points) to 14 min (bands at 318 k-points) on 16 vCPUs (Intel Xeon), summing to 2.0 h.", "BoltzTraP2, band interpolation and Boltzmann transport, 5 runs (18 atoms): from 3 s (32 bands, 55 irreducible k-points) to 37 s (34 bands, 2,616 irreducible k-points) on 4 vCPUs (Intel Xeon), summing to 58 s.", "Together these used 31 vCPU-hours."]}}